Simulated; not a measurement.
{"formula": "Sc6InS3", "space_group": "P2_1/m", "property": "surface energy and work function", "of": {"face": "(1 0 -2)", "termination": "ScIn, with Sc4S at 0.19 Å beneath it as cut"}, "method": {"name": "r²SCAN on a slab", "program": "dft", "known_error": "In our r²SCAN tests on four faces of Fe and Ni, work functions were 0.25 to 1.0 eV too low, and Fe's mean surface energy matched measurement; other magnets' are untested."}, "notes": ["The slab was started in the crystal's magnetic order, and no other was tried at the face.", "The surface stress is rough: in our test on one face of a metal, it went from 0.8 to 1.9 N/m with the mesh and the thickness.", "The slab is bare and stoichiometric. A learned potential (PET-OMat) chose its cut and starting positions, from which r²SCAN relaxed it, with its middle held. A reconstruction may have been missed, and no other thickness was tried."], "caution": "The crystal's structure or ground state is in some doubt; see the notes after the results.", "structure": {"cell": {"a": 10.609, "b": 3.551, "c": 11.287, "beta": 103.66}, "sites": [["Sc", "2e", 0.0284, 0.25, 0.1386], ["Sc", "2e", 0.1997, 0.25, 0.7455], ["Sc", "2e", 0.3153, 0.25, 0.2751], ["Sc", "2e", 0.4169, 0.25, 0.594], ["Sc", "2e", 0.6845, 0.25, 0.9668], ["Sc", "2e", 0.8733, 0.25, 0.5413], ["In", "2e", 0.551, 0.25, 0.1765], ["S", "2e", 0.1378, 0.25, 0.9531], ["S", "2e", 0.6458, 0.25, 0.5657], ["S", "2e", 0.9673, 0.25, 0.3497]], "relaxed_in": "r²SCAN", "starting_structure": "a calculated one from the Alexandria database", "slab": {"atoms": 80, "thickness_A": 10.8, "surface_cell": {"a": 3.55, "b": 43.1, "gamma": 90.0}}}, "values": {"surface_energy_J_per_m2": 0.98, "work_function_eV": 3.61, "tensile_surface_stress_averaged_over_directions_N_per_m": 0.8, "outer_atoms_move_out_from_slab_middle_A": {"In": -0.02, "Sc": -0.63}}, "ground_state": {"method": "r²SCAN", "program": "dft", "energy_above_hull_meV_per_atom": 94, "magnetic_order": "antiferromagnetic", "kind_of_order_is_decided_in_this_method": false}, "notes_on_the_results": {"notes": ["The cut breaks 18.3 Sc–Sc (3.18 to 3.61 Å), 7.8 Sc–In (2.97 to 3.09 Å) and 5.2 Sc–S (2.59 to 2.62 Å) bonds per nm², for the two new faces together.", "Another cut of this face gives 0.97 J/m².", "The remaining notes are on the crystal's structure and ground state.", "The magnetic order is undecided, since the lowest states are too close to rank with confidence. DFT often gives a metal weak moments that the real one lacks, so this one's may not be real."]}, "run_times": {"this_property": ["The learned potential PET-OMat, first guess at the structure, which DFT may not use (40 atoms): 9 s on 4 vCPUs (Intel Xeon).", "The learned potential PET-OMat, screening and relaxations of candidate slabs, 5 runs: from 2.0 min (at most 96 atoms, 1 face) to 3.6 min (at most 144 atoms, 4 faces) on 16 vCPUs, summing to 14 min.", "r²SCAN relaxation in a fixed cell, 5 runs (spin-polarised, cell with vacuum): from 3.6 min (40 atoms, 22 k-points, 5 steps) to 17 min (80 atoms, 22 k-points, 7 steps) on 16 vCPUs, summing to 38 min.", "r²SCAN single point, 8 runs (spin-polarised): from 3.9 min (40 atoms, 336 k-points) to 14 min (80 atoms, 32 k-points, cell with vacuum) on 16 vCPUs, summing to 57 min.", "Together these used 29 vCPU-hours.", "These runs were for 5 cuts of its faces together."]}}